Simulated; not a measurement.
{"formula": "Zr2FePt3Si4", "space_group": "P-4m2", "property": "Bader charges", "method": {"name": "r²SCAN, with Bader's analysis of the density", "program": "our DFT code", "known_error": "In our tests on over 100 crystals, our DFT code's and VASP's mean charges of an element differed by 0.01 e in the median, and by about 0.3 e at most, in perchlorates, where our DFT code's match a calculation with all the electrons."}, "notes": ["Sites are numbered by element in the order of the structure's list, and are given only where an element's atoms differ by 0.05 e or more.", "A range is over the atoms of one site, which the magnetic order or its distortion makes unlike.", "A Bader charge is not an oxidation state: in a salt it's usually smaller, and in an alloy it also counts how the atoms share the space.", "Our own script averages the atoms' charges, and gives any maximum of the density on a bond between two like atoms of a non-metal or metalloid to those atoms.", "Electrons between the atoms, as in an electride, count as an atom's unless the density has a maximum there.", "The values leave out spin–orbit coupling.", "The remaining notes are on the crystal's structure and ground state.", "r²SCAN puts the magnetic metals Cr, Fe and Co too low in energy beside many of their compounds, so one that has been made can seem unstable, most of all where that element is among its competing phases.", "r²SCAN can give a metal moments that are too large, or that the real one lacks, and can choose the wrong order."], "caution": "The crystal's structure or ground state is in some doubt; see the notes after the results.", "structure": {"cell": {"a": 3.825, "c": 10.665}, "sites": [["Zr", "2g", 0, 0.5, 0.2186], ["Fe", "1a", 0, 0, 0], ["Pt", "1b", 0.5, 0.5, 0], ["Pt", "2g", 0, 0.5, 0.6407], ["Si", "1c", 0.5, 0.5, 0.5], ["Si", "1d", 0, 0, 0.5], ["Si", "2g", 0, 0.5, 0.8635]], "relaxed_in": "r²SCAN", "starting_structure": "a calculated one from the Alexandria database"}, "values": {"mean_charges_e": {"Zr": 1.73, "Fe": -0.04, "Pt": -2.17, "Si": 0.77}, "charges_of_unlike_sites_e": {"Fe": {"from": -0.15, "to": 0.08}, "Pt1": -1.91, "Pt2": {"from": -2.35, "to": -2.25}, "Si1": 1.21, "Si2": {"from": 1.17, "to": 1.24}, "Si3": 0.34}, "mean_basin_volumes_Å3": {"Zr": 14.0, "Fe": 11.9, "Pt": 23.5, "Si": 11.4}}, "ground_state": {"method": "r²SCAN", "program": "our DFT code", "energy_above_hull_meV_per_atom": 38, "magnetic_order": "ferrimagnetic"}, "notes_on_the_results": {"notes": ["The remaining notes are on the crystal's structure and ground state.", "In its magnetic order, a distortion shifts atoms by up to 0.05 Å, which is averaged out in the structure that is given."]}, "run_times": {"this_property": ["Our DFT code, r²SCAN single point with Bader charges (20 atoms, 320 k-points, spin-polarised): 15 min on 16 vCPUs (AMD EPYC)."]}}